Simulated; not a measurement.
{"formula": "BaAlAs2", "space_group": "Immm", "property": "optical response and colour of a metal", "method": {"name": "r²SCAN+rVV10", "program": "dft", "known_error": "In our tests on 21 metals, its reflectance near 633 nm missed the measured one by 4 percentage points in the median, but by 19 to 28 in copper, TiN and AuAl₂, and in an earlier test by 38 in VN."}, "notes": ["The spectrum is that of independent particles, without local fields or spin–orbit coupling. The free electrons' damping isn't calculated, but taken as 0.1 eV. The transitions between bands are smeared by 0.1 eV, and their lifetimes, which would smooth peaks and dips, are left out.", "A reflectance is a flat surface's at normal incidence, and the colour is that of its mirror reflection in daylight. They and ε are means over polarisations. The film is free-standing and has that mean ε, and the sunlight is AM1.5G. The sphere is far smaller than the wavelength, and a value for a range is a mean over photon energy. The dip is the lowest clear local minimum from 390 to 750 nm, and its place is only rough.", "The lowest plasmon is taken as the first energy at which ε₁ rises through zero with an ε₂ under 2, or under 5 if that zero is sharp. The strongest peak of energy loss can lie far higher. Over 8 eV ε₁ often grazes zero, so the plasmon can be many eV wide, and another zero could have counted. Its energy hasn't been tested against measurement."], "structure": {"cell": {"a": 4.085, "b": 6.509, "c": 16.016}, "sites": [["Ba", "4i", 0, 0, 0.3519], ["Al", "4i", 0, 0, 0.1055], ["As", "4g", 0, 0.2884, 0], ["As", "4j", 0.5, 0, 0.1917]], "relaxed_in": "r²SCAN+rVV10", "starting_structure": "a calculated one from the Alexandria database"}, "values": {"unscreened_plasma_energy_of_free_electrons_eV": 3.33, "least_unscreened_plasma_energy_over_polarisations_eV": 1.09, "polarisation_of_plasmon_and_onset": "along b", "lowest_plasmon_eV": 12.68, "interband_onset_eV": null, "reflectance_percent": {"450 nm": 27, "550 nm": 26, "633 nm": 32, "650 nm": 34}, "permittivity_at_633_nm": {"ε1": 6.6, "ε2": 5.0}, "dip_in_reflectance": {"wavelength_nm": 530, "reflectance_percent": 26}, "interband_ε2": {"0.5 eV": 20, "0.75 eV": 9.1, "1 eV": 8.7, "1.25 eV": 5.3, "1.5 eV": 3.1, "2 eV": 5.4, "3 eV": 5.7, "5 eV": 12}, "colour_CIELAB": {"L*": 60, "a*": 6, "b*": 0, "C*": 6}, "sunlight_absorbed_by_an_opaque_piece_percent": 62, "daylight_through_a_10_nm_film_percent": 58, "width_of_hyperbolic_range_eV": 1.42, "absorption_of_a_small_sphere_in_water_um2_per_um3": {"400 to 700 nm": 14, "700 to 1350 nm": 7.1}, "mean_interband_ε2_from_800_to_2500_nm": 8.1}, "ground_state": {"method": "r²SCAN+rVV10", "program": "dft", "energy_above_hull_meV_per_atom": 98, "magnetic_order": "none"}, "notes_on_the_results": {"notes": ["The free electrons' plasma energy is 3.33 eV (2.4 along a, 5.1 along b and 1.1 along c). The plasmon is given for light polarised along b, where the crystal conducts best. That polarisation's ε₁ first rises through zero at 2.06 eV, but with an ε₂ of 3.9 that is too damped to count as a plasmon. With such a loss a zero counts only if its width is under a fifth of its energy, and this one's width is 0.87 eV. The lowest zero that is sharp, or has little loss, is the plasmon at 12.68 eV.", "Up to 8 eV, the mean ε₂ of the transitions between bands has a local peak of 13 at 4.6 eV. For light polarised along b, the ε₂ of the transitions between bands is already over 1 at 0.3 eV, the lowest energy that is looked at, so no onset is given. A clear window, in which it stays under 1 just above the plasmon, is looked for only where the plasmon lies under 5 eV.", "At 633 nm, by axis, ε is 7.9 + 3.6i along a, −1.2 + 3.5i along b and 13 + 7.9i along c. Depending on the polarisation, it reflects 25% along a, 35% along b and 37% along c, a contrast of 11 points by the unrounded values.", "Between 0.5 and 5 eV, a small sphere of it in water absorbs with its most prominent peak at 1.82 eV, where its cross-section for each volume is 22 μm² per μm³ and ε is −3.3 + 3.3i for the polarisation that absorbs most. By 5 eV that cross-section has risen further, to 41. The sphere's plasmon needs ε₁ near −3.5 and a small ε₂.", "From 0.39 eV to 1.81 eV the crystal is hyperbolic: ε₁ is negative for one polarisation and positive for another, and in both larger in size than ε₂. The loss matters least at 1.44 eV, where ε is 5.8 + 3.7i along a, −13 + 5.0i along b and 10 + 2.0i along c. Its lower end is set by the positive ε₁, and just beyond it ε is 4.9 + 5.4i along c. Its upper end is set by the negative ε₁, and just beyond it ε is −3.3 + 3.3i along b."]}, "run_times": {"this_property": ["r²SCAN+rVV10 single point with independent-particle optics (8 atoms, 432 k-points, 113 bands, k·p interpolation between the k-points): 35 s on 16 vCPUs (AMD EPYC)."]}}